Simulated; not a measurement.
{"material": "amorphous Sc₀.₆Y₀.₄O₁.₅ on monolayer MoS₂", "family": "amorphous insulators on monolayer channels", "design": {"channel": "MoS2", "host": "Sc", "guest": "Y", "share": 0.4, "nitrogen": 0}, "what": "one periodic stack of amorphous Sc₀.₆Y₀.₄O₁.₅ and monolayer MoS₂, with two interfaces", "formula": "Mo12Sc28Y18H8O73S24", "method": "A stack is periodic, with one perfect trigonal prismatic sheet of 12 formula units between the two faces of a film of the insulator. The film was melted and quenched alone by the learned potential PET-MAD, with every mass set to 25 u, and four hydrogens on each face, which extra anions balance (two H₂O in an oxide). Restraints kept it within 21 Å, the anions apart, and each hydrogen on an anion near its face. That potential, with D3's dispersion, laid the sheet on the film and set the stack's height. Then r²SCAN+rVV10 relaxed its atoms for up to about eight steps at Γ, and r²SCAN at one other k-point lined up the sheet and the film's middle by the potentials at their atoms. The insulator's edges are medians over 6 cells of the glass alone, which PET-MAD quenched and r²SCAN relaxed. They are from PBE0 with 1/ε∞ of exact exchange, in one snapshot of PET-MAD's zero-point and 300 K vibrations. The sheet is cut from the 2H crystal, as r²SCAN+rVV10 relaxes that. Its edges are the free sheet's in HSE06, each moved as spin–orbit coupling moves r²SCAN's. The code is our DFT code, but for the crystal, the spin–orbit shifts and the glass's ε∞, which are VASP's.", "check_against_measurements": {"summary": "This method failed its check, against 20 barriers for holes by photoemission on MoS₂ and WS₂ of one or more layers. A change of insulator was 1.31 eV off (root mean square), where 0.5 was allowed and predicting no change gives 1.28. The values were 1.0 eV off, and the worst, one each of TiO₂ and ZnO, 2.5 eV. Three changes of channel on silica were 0.95 eV off, against 0.57. Six conduction edges by internal photoemission were from 0.4 eV too low to 1.4 eV too high. These figures are from before hydrogen was tethered to the anions in the melt. The channel's gap, which the barrier for electrons subtracts, is unchecked, as are the density, the permittivity and the bonds.", "properties": {}}, "caveats": ["The barriers rest on the dipoles of the film's faces, which the potential and the assumed amount of hydrogen set, and the standard errors leave that out. The potential feels no long-range field, and nothing keeps a film unpolarised. So a stack's barriers are for the film's middle, between faces whose own can differ by 2 eV. An insulator that is grown on a sheet may meet it quite differently, and its screening of the sheet's gap isn't included.", "A stack has a gap if r²SCAN gives it over 0.3 eV at its one k-point. The others are averaged in, and the mean is unsound if they are the majority.", "By our own rule, a cell is partly crystallised if its cations' strongest Bragg peak is over half a perfect crystal's. Glassy ones have 0.15 to 0.4 of it, and some lie between.", "The hybrid's gaps of these glasses can miss those of real films by about 2 eV either way. Silica's is 9.9 eV against a measured 8.9 (Afanas'ev and Stesmans, 2000).", "The quick quench leaves defects in some films, such as molecules of water, or silicon with under four anions."], "this_stack": {"electron_barrier_ev": 3.251, "hole_barrier_ev": 0.474, "r2scan_gap_at_one_k_point_ev": 1.505}, "mean_of_all_stacks": {"electron_barrier_ev": 3.191, "hole_barrier_ev": 0.532, "percent_with_a_gap": 100.0}, "partly_crystallised": false, "strongest_bragg_peak_of_the_cations": 0.23, "closest_pair_across_without_hydrogen": {"atoms": "S–O", "angstrom": 2.6}, "hydrogens_on_no_anion": 0, "oxygens_with_two_or_more_hydrogens": 0, "quench_ps": 13.8, "structure_from_learned_potential": {"lattice_angstrom": [[11.0, 0.0, 0.0], [-5.5, 9.526, 0.0], [0.0, 0.0, 24.279]], "sites_fractional": [["Mo", 0.1773, 0.6743, 0.0677], ["S", 0.8432, 0.34, 0.003], ["S", 0.8422, 0.3437, 0.1309], ["Mo", 0.3447, 0.0068, 0.069], ["S", 0.0116, 0.6753, 0.0033], ["S", 0.0098, 0.6723, 0.1312], ["Mo", 0.179, 0.1756, 0.0697], ["S", 0.8433, 0.841, 0.0051], ["S", 0.8439, 0.8401, 0.1333], ["Mo", 0.3446, 0.5091, 0.0687], ["S", 0.0126, 0.1747, 0.0063], ["S", 0.0116, 0.1763, 0.1328], ["Mo", 0.5104, 0.8398, 0.0691], ["S", 0.178, 0.5079, 0.0041], ["S", 0.1759, 0.5086, 0.1321], ["Mo", 0.5108, 0.3415, 0.0686], ["S", 0.1788, 0.0093, 0.0061], ["S", 0.1765, 0.006, 0.1326], ["Mo", 0.6764, 0.6735, 0.0689], ["S", 0.3439, 0.3416, 0.0051], ["S", 0.3457, 0.3434, 0.133], ["Mo", 0.8435, 0.007, 0.0698], ["S", 0.5109, 0.6744, 0.0049], ["S", 0.5109, 0.6748, 0.1332], ["Mo", 0.6766, 0.1748, 0.0682], ["S", 0.3452, 0.8411, 0.0046], ["S", 0.3433, 0.8391, 0.1328], ["Mo", 0.8426, 0.5078, 0.0667], ["S", 0.5096, 0.1742, 0.0045], ["S", 0.5103, 0.1745, 0.1324], ["Mo", 0.0098, 0.8396, 0.0685], ["S", 0.675, 0.5079, 0.0039], ["S", 0.678, 0.5073, 0.1322], ["Mo", 0.0099, 0.3424, 0.0684], ["S", 0.677, 0.0066, 0.0053], ["S", 0.6768, 0.0089, 0.1331], ["O", 0.9152, 0.4562, 0.4189], ["Y", 0.0973, 0.7702, 0.8166], ["O", 0.3137, 0.82, 0.6415], ["Y", 0.585, 0.3749, 0.331], ["O", 0.7191, 0.5875, 0.3842], ["Sc", 0.2371, 0.8971, 0.6941], ["O", 0.89, 0.3491, 0.6521], ["O", 0.4602, 0.6922, 0.3801], ["O", 0.2537, 0.9225, 0.257], ["O", 0.9391, 0.2325, 0.4414], ["Sc", 0.003, 0.1343, 0.4978], ["O", 0.459, 0.8628, 0.2742], ["O", 0.7964, 0.4324, 0.3058], ["Y", 0.8033, 0.184, 0.8262], ["O", 0.1513, 0.7217, 0.4769], ["Y", 0.9274, 0.6112, 0.3553], ["Y", 0.8927, 0.747, 0.6976], ["Sc", 0.4694, 0.9457, 0.8085], ["Y", 0.0043, 0.4547, 0.5024], ["O", 0.8212, 0.3247, 0.7636], ["O", 0.2019, 0.5036, 0.4469], ["O", 0.2894, 0.9461, 0.7791], ["O", 0.8491, 0.721, 0.4804], ["Sc", 0.3061, 0.1307, 0.5284], ["O", 0.6861, 0.0947, 0.5793], ["O", 0.3828, 0.8996, 0.3783], ["Sc", 0.8541, 0.1444, 0.6286], ["Sc", 0.6558, 0.8913, 0.7348], ["Sc", 0.8391, 0.4957, 0.6099], ["Y", 0.2862, 0.6173, 0.7802], ["Y", 0.233, 0.7176, 0.2676], ["Sc", 0.0638, 0.4111, 0.3825], ["O", 0.0309, 0.0481, 0.4234], ["O", 0.9756, 0.1657, 0.7894], ["Y", 0.0727, 0.2597, 0.2611], ["O", 0.1524, 0.608, 0.3482], ["Sc", 0.3438, 0.4637, 0.4831], ["O", 0.1772, 0.3284, 0.3475], ["O", 0.7819, 0.9257, 0.5006], ["O", 0.5531, 0.5885, 0.5077], ["O", 0.3261, 0.7782, 0.8558], ["O", 0.073, 0.5592, 0.809], ["O", 0.6932, 0.0566, 0.6869], ["O", 0.544, 0.3482, 0.7317], ["O", 0.9047, 0.2552, 0.3375], ["Sc", 0.8663, 0.8332, 0.5554], ["Sc", 0.6905, 0.282, 0.7017], ["Sc", 0.6145, 0.2165, 0.5452], ["Sc", 0.7647, 0.2528, 0.2758], ["O", 0.6272, 0.1067, 0.3454], ["Y", 0.0674, 0.8659, 0.4515], ["O", 0.0472, 0.8406, 0.3613], ["O", 0.8844, 0.9771, 0.6144], ["O", 0.4365, 0.7967, 0.4842], ["O", 0.7921, 0.4106, 0.5278], ["Sc", 0.5125, 0.9817, 0.6347], ["O", 0.482, 0.4741, 0.2839], ["O", 0.1582, 0.4826, 0.7126], ["O", 0.9554, 0.846, 0.7844], ["Sc", 0.5043, 0.6214, 0.5875], ["O", 0.2605, 0.1665, 0.7075], ["O", 0.4173, 0.024, 0.5607], ["Sc", 0.5497, 0.8892, 0.3455], ["Sc", 0.9811, 0.497, 0.7318], ["Sc", 0.2944, 0.7198, 0.4226], ["O", 0.0595, 0.5706, 0.5815], ["O", 0.0743, 0.8874, 0.8878], ["O", 0.4604, 0.4828, 0.652], ["Sc", 0.3689, 0.5105, 0.341], ["Sc", 0.4364, 0.0472, 0.2912], ["Y", 0.2507, 0.202, 0.3994], ["O", 0.8091, 0.6671, 0.6042], ["O", 0.4507, 0.8124, 0.7446], ["O", 0.0697, 0.9859, 0.5348], ["O", 0.7296, 0.9151, 0.3782], ["Y", 0.0004, 0.0146, 0.8398], ["Sc", 0.7656, 0.2413, 0.4075], ["O", 0.2847, 0.2109, 0.5977], ["O", 0.0569, 0.2221, 0.6637], ["Y", 0.2848, 0.7573, 0.5554], ["O", 0.3061, 0.5429, 0.5616], ["O", 0.0831, 0.9021, 0.6549], ["O", 0.2226, 0.2576, 0.4873], ["O", 0.9674, 0.0493, 0.2974], ["O", 0.6666, 0.9663, 0.8092], ["O", 0.8206, 0.5205, 0.6945], ["Sc", 0.0998, 0.0785, 0.631], ["O", 0.2857, 0.0482, 0.4512], ["O", 0.5695, 0.2231, 0.2572], ["O", 0.2412, 0.1811, 0.8206], ["O", 0.6232, 0.305, 0.4113], ["O", 0.6825, 0.7269, 0.7215], ["O", 0.8854, 0.0933, 0.8929], ["Y", 0.1657, 0.2835, 0.7437], ["Sc", 0.9127, 0.0802, 0.3701], ["O", 0.5304, 0.8138, 0.5907], ["O", 0.9041, 0.2671, 0.2245], ["Y", 0.0686, 0.9266, 0.2783], ["O", 0.3914, 0.1585, 0.3489], ["Y", 0.1265, 0.4298, 0.6232], ["Sc", 0.4656, 0.0881, 0.4164], ["O", 0.4204, 0.4268, 0.4064], ["O", 0.6292, 0.107, 0.4687], ["Sc", 0.5344, 0.5257, 0.7281], ["O", 0.5539, 0.148, 0.8129], ["O", 0.6297, 0.3161, 0.6212], ["O", 0.2621, 0.5189, 0.2607], ["O", 0.37, 0.4783, 0.7764], ["O", 0.0795, 0.7164, 0.7263], ["O", 0.458, 0.0964, 0.6885], ["O", 0.9981, 0.6897, 0.2638], ["O", 0.9991, 0.2728, 0.5553], ["Y", 0.6792, 0.7426, 0.4317], ["Sc", 0.6167, 0.9457, 0.5186], ["Y", 0.6755, 0.4758, 0.4708], ["O", 0.2058, 0.1596, 0.2456], ["Sc", 0.398, 0.1617, 0.7695], ["O", 0.4976, 0.2892, 0.511], ["Sc", 0.4349, 0.274, 0.6526], ["H", 0.9257, 0.614, 0.2425], ["H", 0.3284, 0.5376, 0.2313], ["H", 0.4311, 0.4158, 0.253], ["H", 0.28, 0.1725, 0.2212], ["H", 0.2831, 0.2489, 0.8498], ["H", 0.1174, 0.9066, 0.9236], ["H", 0.836, 0.0524, 0.9266], ["H", 0.3231, 0.756, 0.8943]]}, "structure_after_r2scan": {"lattice_angstrom": [[11.0, 0.0, 0.0], [-5.5, 9.526, 0.0], [0.0, 0.0, 24.279]], "sites_fractional": [["Mo", 0.2726, 0.7599, 0.0701], ["S", 0.9389, 0.4252, 0.0058], ["S", 0.938, 0.425, 0.1352], ["Mo", 0.4407, 0.092, 0.0696], ["S", 0.1055, 0.759, 0.0065], ["S", 0.106, 0.7574, 0.1351], ["Mo", 0.2718, 0.2574, 0.0713], ["S", 0.9391, 0.9247, 0.0071], ["S", 0.938, 0.9236, 0.1359], ["Mo", 0.4385, 0.591, 0.0707], ["S", 0.1052, 0.2578, 0.0072], ["S", 0.1038, 0.259, 0.1351], ["Mo", 0.6042, 0.9232, 0.0696], ["S", 0.272, 0.5919, 0.0062], ["S", 0.2721, 0.594, 0.1343], ["Mo", 0.6055, 0.4242, 0.0706], ["S", 0.2715, 0.0915, 0.0063], ["S", 0.2766, 0.0912, 0.1346], ["Mo", 0.7715, 0.7574, 0.0709], ["S", 0.4377, 0.4236, 0.0067], ["S", 0.439, 0.4246, 0.1355], ["Mo", 0.9377, 0.0909, 0.0714], ["S", 0.605, 0.7561, 0.006], ["S", 0.6049, 0.758, 0.1349], ["Mo", 0.7726, 0.2587, 0.0705], ["S", 0.4384, 0.9246, 0.005], ["S", 0.4401, 0.9264, 0.1345], ["Mo", 0.939, 0.5914, 0.0703], ["S", 0.6068, 0.2595, 0.0056], ["S", 0.6061, 0.2578, 0.1346], ["Mo", 0.1062, 0.9253, 0.0713], ["S", 0.7718, 0.5913, 0.0064], ["S", 0.7721, 0.5906, 0.1352], ["Mo", 0.1043, 0.4254, 0.0707], ["S", 0.7716, 0.0912, 0.0067], ["S", 0.7691, 0.0897, 0.1345], ["O", 0.8749, 0.4269, 0.4193], ["Y", 0.0918, 0.7478, 0.8155], ["O", 0.2885, 0.7934, 0.6473], ["Y", 0.542, 0.3505, 0.3337], ["O", 0.6839, 0.5583, 0.387], ["Sc", 0.217, 0.8919, 0.6925], ["O", 0.8642, 0.3265, 0.6521], ["O", 0.4203, 0.6631, 0.3825], ["O", 0.2127, 0.894, 0.2575], ["O", 0.9026, 0.2039, 0.4396], ["Sc", 0.9658, 0.1064, 0.4966], ["O", 0.4149, 0.8277, 0.2756], ["O", 0.7525, 0.4084, 0.3038], ["Y", 0.7942, 0.1638, 0.8222], ["O", 0.114, 0.6938, 0.4782], ["Y", 0.8869, 0.5806, 0.3563], ["Y", 0.8749, 0.7219, 0.6983], ["Sc", 0.4661, 0.9296, 0.8006], ["Y", 0.9716, 0.4334, 0.5023], ["O", 0.8107, 0.3115, 0.7645], ["O", 0.165, 0.4752, 0.4462], ["O", 0.2784, 0.9261, 0.7773], ["O", 0.8166, 0.6948, 0.4827], ["Sc", 0.2727, 0.1077, 0.5273], ["O", 0.6386, 0.0558, 0.5873], ["O", 0.3472, 0.8728, 0.3804], ["Sc", 0.8262, 0.1231, 0.6276], ["Sc", 0.6933, 0.8979, 0.7419], ["Sc", 0.8078, 0.4683, 0.61], ["Y", 0.2801, 0.6121, 0.7614], ["Y", 0.19, 0.6869, 0.2699], ["Sc", 0.0246, 0.3818, 0.3829], ["O", 0.9895, 0.0159, 0.4232], ["O", 0.9291, 0.0978, 0.7757], ["Y", 0.0271, 0.2289, 0.2634], ["O", 0.114, 0.5792, 0.3492], ["Sc", 0.3097, 0.437, 0.481], ["O", 0.1373, 0.3002, 0.3468], ["O", 0.7455, 0.8972, 0.5028], ["O", 0.5203, 0.5582, 0.5051], ["O", 0.3221, 0.7572, 0.8446], ["O", 0.0751, 0.5407, 0.8028], ["O", 0.6936, 0.0516, 0.6952], ["O", 0.52, 0.3236, 0.7318], ["O", 0.8665, 0.2289, 0.3355], ["Sc", 0.8319, 0.8061, 0.5571], ["Sc", 0.6698, 0.2549, 0.7029], ["Sc", 0.5728, 0.1804, 0.5495], ["Sc", 0.723, 0.2278, 0.276], ["O", 0.5901, 0.0779, 0.3454], ["Y", 0.0319, 0.8387, 0.4523], ["O", 0.0092, 0.8092, 0.3619], ["O", 0.8491, 0.9495, 0.6169], ["O", 0.3994, 0.7683, 0.4879], ["O", 0.758, 0.3769, 0.5296], ["Sc", 0.4976, 0.925, 0.6531], ["O", 0.4629, 0.4737, 0.2858], ["O", 0.1352, 0.4555, 0.7059], ["O", 0.9417, 0.8171, 0.7882], ["Sc", 0.472, 0.5866, 0.5854], ["O", 0.2358, 0.1301, 0.7077], ["O", 0.3657, 0.9927, 0.5547], ["Sc", 0.5106, 0.8589, 0.3466], ["Sc", 0.9645, 0.4782, 0.7286], ["Sc", 0.2592, 0.6926, 0.4253], ["O", 0.0301, 0.5474, 0.5817], ["O", 0.0932, 0.8887, 0.8862], ["O", 0.4411, 0.457, 0.6512], ["Sc", 0.3292, 0.4859, 0.3401], ["Sc", 0.396, 0.0167, 0.2929], ["Y", 0.2094, 0.1722, 0.3978], ["O", 0.7778, 0.6401, 0.6056], ["O", 0.4742, 0.8177, 0.7328], ["O", 0.0343, 0.9652, 0.5364], ["O", 0.6895, 0.8856, 0.3797], ["Y", 0.9965, 0.995, 0.8382], ["Sc", 0.7256, 0.2101, 0.409], ["O", 0.2576, 0.1878, 0.5982], ["O", 0.0331, 0.1973, 0.6599], ["Y", 0.252, 0.7452, 0.5582], ["O", 0.2757, 0.5086, 0.559], ["O", 0.0555, 0.8755, 0.6507], ["O", 0.1852, 0.2315, 0.4855], ["O", 0.9231, 0.0163, 0.2982], ["O", 0.6542, 0.9425, 0.8164], ["O", 0.7979, 0.498, 0.6954], ["Sc", 0.0668, 0.049, 0.6259], ["O", 0.2464, 0.0231, 0.45], ["O", 0.5273, 0.1893, 0.2561], ["O", 0.2232, 0.1725, 0.8174], ["O", 0.5854, 0.2751, 0.4116], ["O", 0.6738, 0.7103, 0.7255], ["O", 0.9201, 0.1209, 0.8874], ["Y", 0.1403, 0.2561, 0.7385], ["Sc", 0.871, 0.0509, 0.371], ["O", 0.5013, 0.7786, 0.5942], ["O", 0.8642, 0.2452, 0.2224], ["Y", 0.025, 0.8939, 0.2797], ["O", 0.3536, 0.1303, 0.3491], ["Y", 0.0976, 0.4018, 0.6184], ["Sc", 0.4283, 0.0607, 0.419], ["O", 0.3823, 0.3952, 0.4012], ["O", 0.5945, 0.0784, 0.4715], ["Sc", 0.5222, 0.5072, 0.7259], ["O", 0.5465, 0.1303, 0.8075], ["O", 0.6032, 0.2927, 0.6231], ["O", 0.2148, 0.4847, 0.2602], ["O", 0.3498, 0.4629, 0.7682], ["O", 0.0661, 0.7001, 0.7254], ["O", 0.4425, 0.0703, 0.6897], ["O", 0.9569, 0.6591, 0.2623], ["O", 0.9582, 0.243, 0.554], ["Y", 0.6464, 0.7151, 0.4337], ["Sc", 0.58, 0.9157, 0.5227], ["Y", 0.6466, 0.4469, 0.4729], ["O", 0.1497, 0.1218, 0.2419], ["Sc", 0.3814, 0.1422, 0.7702], ["O", 0.4669, 0.2633, 0.512], ["Sc", 0.4097, 0.2472, 0.6527], ["H", 0.8771, 0.5745, 0.2481], ["H", 0.2759, 0.5009, 0.2291], ["H", 0.4628, 0.4723, 0.2462], ["H", 0.2375, 0.1493, 0.2237], ["H", 0.2646, 0.2524, 0.842], ["H", 0.1643, 0.9285, 0.9141], ["H", 0.8946, 0.1113, 0.9257], ["H", 0.3232, 0.7121, 0.8782]]}, "definitions": "The barrier for holes is the channel's valence edge less the insulator's, and that for electrons is the insulator's conduction edge less the channel's. By our own rule, the glass's valence edge passes over one filled level for every 20 anions, which in oxides usually puts it 0.2 to 0.7 eV under the highest, and with nitrogen can put it further. Its conduction edge passes over up to as many empty levels that are spread over fewer than ten atoms.", "run_times": ["r²SCAN and HSE06 on the channel in our DFT code, 2 runs (3 to 12 atoms): 8 to 30 s each on 16 vCPUs (AMD EPYC, Intel Xeon).", "melt, quench and vibrations of the glass with PET-MAD, 6 runs (100 atoms): 2,386 to 2,491 s each on 4 vCPUs (AMD EPYC).", "r²SCAN relaxation of the glass in our DFT code, 6 runs (100 atoms): 140 to 402 s each on 16 vCPUs (AMD EPYC, Intel Xeon).", "levels of the glass in our DFT code, once with HSE06 and twice with dielectric-dependent PBE0, 6 runs (100 atoms): 221 to 456 s each on 16 vCPUs (AMD EPYC, Intel Xeon).", "melt and quench of the film with PET-MAD, 16 runs (127 atoms): 1,159 to 7,554 s each on 4 vCPUs (AMD EPYC, Intel Xeon).", "relaxation of the sheet on the film with PET-MAD and D3, 16 runs (163 atoms): 347 to 991 s each on 4 vCPUs (AMD EPYC, Intel Xeon).", "r²SCAN+rVV10 relaxation of the stack in our DFT code, 16 runs (163 atoms): 68 to 150 s each on 16 vCPUs (AMD EPYC, Intel Xeon)."]}